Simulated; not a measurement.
{"formula": "Rb2AgVS4", "space_group": "Fddd", "property": "relaxed structure and ground state", "method": {"name": "revPBE+D3", "program": "dft", "in_general": "The crystal is relaxed with density functional theory in a plane-wave PAW code, using revPBE+D3, with spin. That is revPBE, a GGA functional, with the D3(BJ) correction for dispersion forces. DFT starts from a learned potential's guess (PET-MAD or PET-OMat) where that lies near the starting structure, and from the starting structure too where the guess goes far. A few collinear magnetic orders are tried wherever a moment survives, and the relaxation keeps the starting symmetry unless such an order lowers it. All this is at 0 K, for perfectly ordered crystals, without zero-point energy, spin–orbit coupling or a Hubbard U."}, "structure": {"origin_choice": 2, "cell": {"a": 5.758, "b": 13.238, "c": 22.83}, "sites": [["Rb", "16g", 0.125, 0.125, 0.4445], ["Ag", "8a", 0.125, 0.125, 0.125], ["V", "8b", 0.125, 0.125, 0.625], ["S", "32h", 0.0804, 0.2766, 0.9316]], "relaxed_in": "revPBE+D3", "starting_structure": "a measured one from the Crystallography Open Database", "before_relaxation": {"space_group": "Fddd", "origin_choice": 2, "cell": {"a": 5.82, "b": 13.359, "c": 23.184}, "sites": [["Rb", "16g", 0.125, 0.125, 0.4451], ["Ag", "8a", 0.125, 0.125, 0.125], ["V", "8b", 0.125, 0.125, 0.625], ["S", "32h", 0.0785, 0.2775, 0.9302]]}}, "values": {"volume_Å3_per_atom": 27.19, "density_g_per_cm3": 3.5, "formation_energy_eV_per_atom": -0.922, "band_gap_eV": 1.38, "least_direct_gap_eV": 1.5, "magnetic_order": "none"}, "measured": ["Measured at an unlisted temperature: a = 5.820 Å, b = 13.359 Å and c = 23.184 Å (Bensch and Dürichen, Chemische Berichte, 1996; COD 1509519). The relaxed volume is 3.5% smaller. In the measured cell, the relaxed fractional coordinates put every atom within 0.04 Å of its measured place."], "notes_on_the_results": {"notes": ["Relaxed Rb₂AgVS₄: space group Fddd, 16 atoms in the primitive cell, 27.19 Å³ per atom, 3.50 g/cm³", "Neighbours: Rb has 8 S at 3.32 to 3.73 Å. Ag has 4 S at 2.50 Å and 2 V at 2.88 Å [AgS₄ tetrahedron, angles 94 to 118°]. V has 4 S at 2.18 Å and 2 Ag at 2.88 Å [VS₄ tetrahedron, angles 107 to 114°]. S has 1 V at 2.18 Å, 1 Ag at 2.50 Å (V–S–Ag 76°) and 4 Rb at 3.32 to 3.73 Å. The shortest Rb–Ag distance is 3.94 Å and Rb–V 3.94 Å.", "Formation energy: −0.922 eV per atom, from bcc Rb (space group Im-3m), fcc Ag (space group Fm-3m), bcc V (space group Im-3m) and orthorhombic S₈ (space group Fddd).", "Magnetism: no moments survive from a start with parallel spins.", "Band gap (revPBE+D3): 1.38 eV, indirect, from a point near k = (0.49, 0, 0.01) to Γ. The least direct gap is 1.50 eV, at a point near k = (0.49, 0, 0.01). Here k is in the reciprocal axes of the conventional cell."]}, "run_times": {"this_calculation": ["revPBE+D3 single point, 2 runs (16 atoms): 16 s (120 k-points) and 19 s (20 k-points, spin-polarised) on 4 vCPUs (AMD EPYC).", "revPBE+D3 relaxation (16 atoms, 20 k-points, 6 steps): 15 s on 4 vCPUs (AMD EPYC).", "revPBE+D3 single point with band energies, 3 runs (16 atoms, 20 k-points): from 15 s (bands at 43 k-points) to 30 s (bands at 30 k-points) on 4 vCPUs (AMD EPYC), summing to 66 s.", "s-dftd3, D3 dispersion energies at several volumes (16 atoms): 1 s on 4 vCPUs (AMD EPYC).", "Together these used 7.8 vCPU-minutes."]}}